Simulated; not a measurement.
{"formula": "Y6GaTe3Se2", "space_group": "C2/m", "property": "Bader charges", "method": {"name": "r²SCAN+rVV10, with Bader's analysis of the density", "program": "our DFT code", "known_error": "In our tests on over 100 crystals, our DFT code's and VASP's mean charges of an element differed by 0.01 e in the median, and by about 0.3 e at most, in perchlorates, where our DFT code's match a calculation with all the electrons."}, "notes": ["A Bader charge is not an oxidation state: in a salt it's usually smaller, and in an alloy it also counts how the atoms share the space.", "Our own script averages the atoms' charges, and gives any maximum of the density on a bond between two like atoms of a non-metal or metalloid to those atoms.", "Electrons between the atoms, as in an electride, count as an atom's unless the density has a maximum there.", "The values leave out spin–orbit coupling."], "values": {"mean_charges_e": {"Y": 1.67, "Ga": -2.34, "Te": -1.47, "Se": -1.63}, "mean_basin_volumes_Å3": {"Y": 16.8, "Ga": 35.0, "Te": 40.0, "Se": 32.5}}, "structure": {"cell": {"a": 7.266, "b": 12.574, "c": 7.432, "beta": 108.93}, "sites": [["Y", "4i", 0.2488, 0, 0.7771], ["Y", "8j", 0.2353, 0.1619, 0.2208], ["Ga", "2a", 0, 0, 0], ["Te", "2d", 0, 0.5, 0.5], ["Te", "4h", 0, 0.1701, 0.5], ["Se", "4g", 0, 0.3341, 0]], "relaxed_in": "r²SCAN+rVV10", "starting_structure": "a calculated one from the Alexandria database"}, "ground_state": {"method": "r²SCAN+rVV10", "program": "our DFT code", "energy_above_hull_meV_per_atom": 0, "magnetic_order": "none"}, "run_times": {"this_property": ["Our DFT code, r²SCAN+rVV10 single point with Bader charges (12 atoms, 288 k-points): 25 s on 16 vCPUs (AMD EPYC)."]}}